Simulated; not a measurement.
{"formula": "BaPd2F11", "space_group": "I4/mcm", "property": "electric field gradients and quadrupole couplings", "method": {"name": "r²SCAN", "program": "dft", "known_error": "In our tests on 74 crystals, none a known magnet or with a U, 83 quadrupole couplings lay typically 10% from the measured ones, but small ones can be far off, and in four salts with nearly degenerate d orbitals Fe's Mössbauer splittings were mostly 1.6 to 3 times too large."}, "notes": ["The gradients are for atoms at rest. Vzz is the tensor's principal value of largest size. A coupling is the size of eQVzz/h, for the isotope's tabulated quadrupole moment Q (Stone, IAEA, INDC(NDS)-0833, 2021). A site's number counts its element's sites in the structure's order.", "The gradients are those of the magnetic state, whose order, uneven filling of the orbitals or slight distortion can give a site a gradient or an asymmetry that the structure's symmetry forbids. Where it makes a site's atoms differ, the largest is given. An NQR line leaves out the hyperfine field of that order, which would split it.", "The remaining notes are on the crystal's structure and ground state.", "Without a U, r²SCAN can turn an insulating oxide or halide with moments into a metal.", "r²SCAN can give a metal moments that are too large, or that the real one lacks, and can choose the wrong order."], "caution": "Some of these results are doubtful; see the notes after them.", "structure": {"cell": {"a": 9.135, "c": 11.12}, "sites": [["Ba", "4a", 0, 0, 0.25], ["Pd", "8h", 0.1538, 0.6538, 0], ["F", "4d", 0, 0.5, 0], ["F", "8h", 0.2956, 0.7956, 0], ["F", "32m", 0.0519, 0.2411, 0.3794]], "relaxed_in": "r²SCAN", "starting_structure": "a calculated one from the Alexandria database"}, "values": {"sites": {"Ba": {"Vzz_1e21_V_per_m2": 2.8, "asymmetry": 0.0, "Vzz_axis": "along c", "isotope": "137Ba", "quadrupole_coupling_size_MHz": 16.0, "highest_NQR_line_MHz": 7.99}, "Pd": {"Vzz_1e21_V_per_m2": null}, "F1": {"Vzz_1e21_V_per_m2": 24.7, "asymmetry": 0.05}, "F2": {"Vzz_1e21_V_per_m2": 29.8, "asymmetry": 0.1}, "F3": {"Vzz_1e21_V_per_m2": 22.7, "asymmetry": 0.02}}}, "ground_state": {"method": "r²SCAN", "program": "dft", "energy_above_hull_meV_per_atom": 40, "magnetic_order": "ferromagnetic", "kind_of_order_is_decided_in_this_method": false}, "notes_on_the_results": {"notes": ["In 10²¹ V/m², Vzz comes out as +7.42 (asymmetry 0.46) at Pd. That isn't given as a value, since it's what is left of large parts that cancel, on which our codes have disagreed.", "At F1, F2 and F3, a coarser mesh of k-points may change the gradient by up to a quarter, or by 0.04 × 10²¹ V/m² where it is small.", "The remaining notes are on the crystal's structure and ground state.", "The magnetic order is undecided, since the lowest states are too close to rank with confidence.", "The ground state's Fermi level lies about 0.1 eV below a gap of about 1.7 eV, with 2 holes between them for every 28 atoms."]}, "run_times": {"this_property": ["r²SCAN single point with electric field gradients, 2 runs (28 atoms, spin-polarised): 37 s (5×5×5 k-mesh) and 45 s (6×6×6 k-mesh) on 16 vCPUs (AMD EPYC)."]}}